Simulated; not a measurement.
{"formula": "K2H2P2O6·2H2O", "space_group": "P2_1/c", "property": "elastic stiffness", "method": {"name": "r²SCAN, from the stresses under strains of about 1% with the atoms relaxed, at 0 K", "program": "dft", "known_error": "In our tests of r²SCAN on semiconductors and insulators without moments, the bulk modulus was typically 6% from the measured one (167 crystals), and the shear modulus 4%, mostly too high (57)."}, "notes": ["The constants are the independent ones, in Voigt's notation, with x along a and y in the plane of a and b.", "The first three moduli are a polycrystal's, as Hill's means of Reuss's and Voigt's bounds, and they give the sound speeds and the Debye temperature. The hydrostatic bulk modulus is a single crystal's, in the limit of zero pressure. The minimum conductivity is Cahill's estimate of what vibrations alone would carry in the same solid fully disordered, at high temperature, and isn't the crystal's.", "An elastically stable crystal can still have unstable vibrations.", "The remaining notes are on the crystal's structure and ground state.", "The gap in r²SCAN is typically 20 to 30% too narrow, by our tests."], "structure": {"cell": {"a": 14.302, "b": 8.923, "c": 6.667, "beta": 98.26}, "sites": [["K", "4e", 0.1307, 0.1594, 0.1173], ["K", "4e", 0.3186, 0.6182, 0.9132], ["H", "4e", 0.0812, 0.6794, 0.7862], ["H", "4e", 0.2026, 0.5627, 0.3921], ["H", "4e", 0.3084, 0.5438, 0.4456], ["H", "4e", 0.3188, 0.1686, 0.5665], ["H", "4e", 0.3172, 0.2165, 0.8939], ["H", "4e", 0.4913, 0.1592, 0.3142], ["P", "4e", 0.0602, 0.5665, 0.0673], ["P", "4e", 0.4896, 0.0518, 0.8498], ["O", "4e", 0.0207, 0.7098, 0.1439], ["O", "4e", 0.1156, 0.6009, 0.8806], ["O", "4e", 0.1228, 0.0288, 0.717], ["O", "4e", 0.2554, 0.5931, 0.4951], ["O", "4e", 0.278, 0.2093, 0.4493], ["O", "4e", 0.3841, 0.0608, 0.778], ["O", "4e", 0.456, 0.6977, 0.6403], ["O", "4e", 0.4587, 0.0578, 0.2841]], "relaxed_in": "r²SCAN", "starting_structure": "a measured one from the Crystallography Open Database"}, "values": {"bulk_modulus_GPa": 29.5, "shear_modulus_GPa": 14.2, "young_modulus_GPa": 36.8, "poisson_ratio": 0.29, "elastically_stable": true, "elastic_constants_GPa": {"C11": 47.3, "C12": 17.5, "C13": 19.0, "C22": 53.8, "C23": 27.5, "C33": 42.7, "C44": 20.2, "C55": 14.5, "C66": 12.6, "C15": 4.1, "C25": 2.6, "C35": 4.7, "C46": -0.6}, "density_g_per_cm3": 2.16, "hydrostatic_bulk_modulus_GPa": 28.7, "bulk_modulus_bounds_GPa": [28.7, 30.2], "shear_modulus_bounds_GPa": [13.7, 14.8], "universal_anisotropy_index": 0.46, "bulk_over_shear_modulus": 2.07, "young_moduli_along_x_y_z_GPa": [37.8, 35.3, 25.7], "linear_compressibilities_along_x_y_z_per_TPa": [13.7, 7.75, 13.4], "longitudinal_sound_speed_km_per_s": 4.73, "transverse_sound_speed_km_per_s": 2.56, "mean_sound_speed_km_per_s": 2.86, "debye_temperature_K": 375, "minimum_lattice_thermal_conductivity_W_per_m_K": 1.1}, "ground_state": {"method": "r²SCAN", "program": "dft", "energy_above_hull_meV_per_atom": 57, "magnetic_order": "none"}, "run_times": {"this_property": ["r²SCAN relaxation in a fixed cell for the elastic constants, 9 runs (72 atoms, 24 k-points): from 26 s (5 steps) to 73 s (9 steps) on 16 vCPUs, summing to 7.6 min."]}}